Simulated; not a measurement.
{"formula": "Li3CuZr2S6", "space_group": "C2/m", "property": "band gap", "method": {"name": "HSE06, without phonons or spin–orbit coupling, but for the values that name the coupling", "program": "dft", "known_error": "In our tests on nine compounds of Cu with an early transition metal, HSE06 was usually too wide, by 0.3 eV on average, and in two such oxides of Ag it was within 0.25."}, "notes": ["Coordinates of k are in the reciprocal axes of the conventional cell."], "values": {"band_gap_eV": 1.39, "gap_type": "direct", "valence_top_at": "zone-boundary point k = (0, 1, 0)", "conduction_bottom_at": "zone-boundary point k = (0, 1, 0)", "least_direct_gap_eV": 1.39, "band_gap_with_spin_orbit_eV": 1.39}, "structure": {"cell": {"a": 6.359, "b": 10.993, "c": 6.435, "beta": 109.33}, "sites": [["Li", "2a", 0, 0, 0], ["Li", "4g", 0, 0.334, 0], ["Cu", "2d", 0, 0.5, 0.5], ["Zr", "4h", 0, 0.1671, 0.5], ["S", "4i", 0.2414, 0, 0.7436], ["S", "8j", 0.2499, 0.3309, 0.7409]], "relaxed_in": "r²SCAN", "starting_structure": "a calculated one from the Alexandria database"}, "ground_state": {"method": "r²SCAN", "program": "dft", "energy_above_hull_meV_per_atom": 59, "band_gap_eV": 0.64, "magnetic_order": "none"}, "notes_on_the_results": {"notes": ["Spin–orbit coupling doesn't change the gap in r²SCAN on this structure, and so is taken not to change HSE06's."]}, "run_times": {"this_property": ["HSE06 single point with band energies (12 atoms, 84 k-points, bands at 7 k-points): 43 s on 16 vCPUs (Intel Xeon).", "r²SCAN+SOC single point with band energies (12 atoms, 84 k-points, with a search for the band edges over many further k-points): 31 s on 16 vCPUs (Intel Xeon).", "Together these used 20 vCPU-minutes.", "Of these, the runs added for a study of the band edges with spin–orbit coupling (methods run: r²SCAN+SOC) used 8.3 vCPU-minutes.", "A calculation may also rest on runs that weren't added for it."]}}